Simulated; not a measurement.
{"formula": "V3Mn2Ru", "space_group": "P4/mmm", "property": "magnetocrystalline anisotropy and orbital moments", "method": {"name": "r²SCAN with spin–orbit coupling, in the projected form, by second variation, summed by tetrahedra", "program": "dft", "known_error": "On 20 ferromagnetic metals in our tests, given their measured structures and orders, it had the measured easy direction for 16 and the anisotropy constant within a factor of two for 10, but another order can reverse its sign. r²SCAN has no unique form for spins that can tilt. On 60 random magnets with small cells, in the DFT code but with smearing, older PAW data and coarser k-meshes, the spin–orbit part in its multicollinear form, which we trust less, differed from the projected form's by a median of 21%, and had the other sign for 6. In the projected form, second variation came within 10% of self-consistent runs for 56 of the 58 of those that had both."}, "notes": ["In the calculated order, spins are opposed in all of the Mn–V1 pairs at 2.58 Å and in all of the Mn–V2 pairs at 2.59 Å. An element's sites are numbered as they come in the structure. The real crystal's pattern can be another.", "The anisotropy is for 0 K, and includes the dipolar energy. We haven't tested the orbital moments against measurements.", "The remaining notes are on the crystal's structure and ground state.", "r²SCAN can give a metal moments that are too large, or that the real one lacks, and can choose the wrong order.", "r²SCAN's large moments on V made several metals' volumes over 5% too large in our tests."], "structure": {"cell": {"a": 2.988, "c": 8.986}, "sites": [["V", "1a", 0, 0, 0], ["V", "2g", 0, 0, 0.3306], ["Mn", "2h", 0.5, 0.5, 0.1642], ["Ru", "1d", 0.5, 0.5, 0.5]], "relaxed_in": "r²SCAN", "starting_structure": "a calculated one from the Open Quantum Materials Database"}, "values": {"anisotropy_constant_MJ_per_m3": 0.27, "anisotropy_energy_meV_per_magnetic_atom": 0.027, "easy_axis": "c", "direction_is_clear_of_the_k_point_error": true, "orbital_moments_μB": {"spins along c": {"V1": -0.022, "V2": -0.018, "Mn": 0.012, "Ru": 0.032}, "spins along a": {"V1": -0.023, "V2": -0.022, "Mn": 0.011, "Ru": 0.03}}}, "ground_state": {"method": "r²SCAN", "program": "dft", "energy_above_hull_meV_per_atom": 17, "magnetic_order": "ferrimagnetic"}, "notes_on_the_results": {"notes": ["Spin–orbit coupling is added to the collinear state by second variation. In r²SCAN the spin moments within atomic spheres are V1 −1.98, V2 −1.58, Mn 2.81, Ru 0.53 μB. The magnetic atoms are taken to be those of V1, V2 and Mn.", "The easy axis is c. Spins at right angles to it, along a, cost 0.0272 meV per magnetic atom more, so K = 0.272 MJ/m³, to within about 0.035 from the k-points and how they are summed.", "In meV per magnetic atom, the energy along a less that along c is made of +0.0348 from spin–orbit coupling in second variation with smearing, −0.0013 from removing the smearing and −0.0063 from the dipolar fields between the atoms (without a sample's shape). Half the change in each element's spin–orbit energy is V −0.0092, Mn −0.0129, Ru +0.0567. That splits what two elements cause together equally between them, and would add up to the first part if second order were exact.", "Orbital moments are means over a site's atoms, projected on orthogonalised (Löwdin) atomic orbitals, in second variation, and positive where parallel to the atom's spin.", "The dipolar part is summed over the spin density of the run without spin–orbit coupling. It leaves out each atom's field on itself, taking an atom to be all the points that lie nearest to it. With touching spheres as the atoms, it would be −0.0061 meV per magnetic atom, in place of −0.0063.", "In its projected form, r²SCAN sees the spin density only along the direction that is being tested, so a tilt of the spins away from that direction has no exchange field.", "The finest k-mesh has 3,888 points. The directions' energies are summed on it by tetrahedra, which have no smearing but converge more slowly with the k-mesh. The density, the spin and orbital moments and the elements' shares have a Gaussian smearing of 0.1 eV. The PAW data and the cutoff, of 528 eV, are the defaults of the DFT code."]}, "run_times": {"this_property": ["r²SCAN single point (6 atoms, 486 k-points, spin-polarised): 28 s on 4 vCPUs (Intel Xeon).", "NumPy and SciPy, dipolar sum over the spin density: 4 s on 4 vCPUs (Intel Xeon).", "r²SCAN single point with force-theorem magnetic anisotropy, continued from the converged state (6 atoms, 486 k-points, 3,888-point k-mesh for the non-self-consistent bands, spin-polarised): 3.4 min on 4 vCPUs (Intel Xeon).", "Together these used 16 vCPU-minutes."]}}